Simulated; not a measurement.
{"formula": "Bi7O5F11", "space_group": "C2", "property": "surface energy and band edges", "of": {"face": "(2 0 1)", "terminations": ["O (out of BiOF), with Bi at 0.85 Å beneath it as cut", "F, with BiF (out of BiOF) at 0.67 Å and F at 1.27 Å beneath it as cut"]}, "method": {"name": "r²SCAN on a slab", "program": "dft"}, "notes": ["The cut isn't flat, but goes round some atoms.", "The slab's two sides differ, so its energy and stress are their means, and any pair of numbers is in the order of the terminations.", "The slab is bare and stoichiometric. A learned potential (PET-OMat) chose its cut.", "The values leave out spin–orbit coupling.", "The remaining notes are on the crystal's structure and ground state.", "With spin–orbit coupling a gap in r²SCAN is usually too narrow, so it needn't be nearer the real one than the gap without."], "caution": "Some of these results are doubtful; see the notes after them.", "values": {"mean_surface_energy_J_per_m2": null, "ionisation_energy_eV": null, "electron_affinity_eV": null}, "structure": {"cell": {"a": 13.547, "b": 5.536, "c": 9.178, "beta": 95.73}, "sites": [["Bi", "2a", 0, 0, 0], ["Bi", "4c", 0.0693, 0.6078, 0.7119], ["Bi", "4c", 0.1251, 0.0232, 0.4206], ["Bi", "4c", 0.193, 0.5953, 0.1392], ["O", "2b", 0, 0.8096, 0.5], ["O", "4c", 0.0573, 0.8233, 0.2257], ["O", "4c", 0.107, 0.7295, 0.9499], ["F", "2b", 0, 0.3037, 0.5], ["F", "4c", 0.0578, 0.3321, 0.2169], ["F", "4c", 0.1418, 0.972, 0.6918], ["F", "4c", 0.179, 0.2434, 0.981], ["F", "4c", 0.1894, 0.6587, 0.4643], ["F", "4c", 0.2439, 0.9671, 0.2419]], "relaxed_in": "r²SCAN", "starting_structure": "a measured one from the Crystallography Open Database", "slab": {"atoms": 92, "thickness_A": 20.7, "surface_cell": {"a": 5.54, "b": 12.26, "gamma": 103.1}}}, "ground_state": {"method": "r²SCAN", "program": "dft", "energy_above_hull_meV_per_atom": 0, "magnetic_order": "none"}, "notes_on_the_results": {"notes": ["As cut, the slab has an electric field inside, from a polar cut or from charge that passes between its sides, and it wasn't relaxed. Another termination of this face needn't have one. Such a field tilts a slab's levels, and makes its energy depend on its thickness. So its figures are unreliable, and none is given as a value.", "The cut breaks 6.1 Bi–F (2.64 to 2.80 Å) and 4.5 Bi–O (2.13 to 2.35 Å) bonds per nm², besides 6.1 Bi–F (2.68 to 2.73 Å) contacts, for the two new faces together.", "The remaining notes are on the crystal's structure and ground state.", "Without spin–orbit coupling, a wide gap in r²SCAN of an oxide of Bi is typically within about 10% of the measured edge of absorption."], "on_the_method": {"known_error": "None applies, since it gives no value."}}, "run_times": {"this_property": ["The learned potential PET-OMat, first guess at the structure, which DFT may not use (23 atoms): 11 s on 4 vCPUs (AMD EPYC).", "The learned potential PET-OMat, screening and relaxations of candidate slabs, 6 runs: from 69 s (at most 128 atoms, 1 face) to 11 min (at most 128 atoms, 18 faces) on 16 vCPUs (AMD EPYC), summing to 21 min.", "r²SCAN single point, 11 runs: from 12 s (23 atoms, 54 k-points) to 7.8 min (92 atoms, 50 k-points, cell with vacuum) on 16 vCPUs (AMD EPYC), summing to 19 min.", "r²SCAN single point, 5 runs: from 23 s (23 atoms, 48 k-points) to 41 s (46 atoms, 6 k-points, cell with vacuum) on 4 vCPUs (AMD EPYC), summing to 2.7 min.", "r²SCAN relaxation in a fixed cell, 2 runs (6 k-points, cell with vacuum): 21 s (46 atoms, 6 steps) and 35 s (69 atoms, 5 steps) on 16 vCPUs (AMD EPYC).", "r²SCAN single point with band energies (69 atoms, 12 k-points, bands at 18 k-points, cell with vacuum): 77 s on 16 vCPUs (AMD EPYC).", "r²SCAN single point with band energies, 2 runs (23 atoms, bands at 1 k-point): 14 s (24 k-points) and 16 s (30 k-points) on 4 vCPUs (AMD EPYC).", "HSE06 single point with band energies (23 atoms, 24 k-points, bands at 5 k-points): 61 s on 16 vCPUs (AMD EPYC).", "HSE06 single point (46 atoms, 6 k-points, cell with vacuum): 84 s on 16 vCPUs (AMD EPYC).", "Together these used 12 vCPU-hours.", "These runs were for 7 cuts of its faces together."]}}